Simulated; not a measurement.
{"formula": "Zr4NbZn3", "space_group": "P4/mmm", "property": "Bader charges", "method": {"name": "r²SCAN, with Bader's analysis of the density", "program": "our DFT code", "known_error": "In our tests on over 100 crystals, our DFT code's and VASP's mean charges of an element differed by 0.01 e in the median, and by about 0.3 e at most, in perchlorates, where our DFT code's match a calculation with all the electrons."}, "notes": ["Sites are numbered by element in the order of the structure's list, and are given only where an element's atoms differ by 0.05 e or more.", "A Bader charge is not an oxidation state: in a salt it's usually smaller, and in an alloy it also counts how the atoms share the space.", "Our own script averages the atoms' charges, and gives any maximum of the density on a bond between two like atoms of a non-metal or metalloid to those atoms.", "Electrons between the atoms, as in an electride, count as an atom's unless the density has a maximum there."], "values": {"mean_charges_e": {"Zr": 0.99, "Nb": -0.75, "Zn": -1.07}, "charges_of_unlike_sites_e": {"Zr1": 0.91, "Zr2": 1.07}, "mean_basin_volumes_Å3": {"Zr": 17.1, "Nb": 22.6, "Zn": 20.2}}, "structure": {"cell": {"a": 3.385, "c": 13.228}, "sites": [["Zr", "2g", 0, 0, 0.1281], ["Zr", "2g", 0, 0, 0.3766], ["Nb", "1c", 0.5, 0.5, 0], ["Zn", "1d", 0.5, 0.5, 0.5], ["Zn", "2h", 0.5, 0.5, 0.2528]], "relaxed_in": "r²SCAN", "starting_structure": "a calculated one from the Alexandria database"}, "ground_state": {"method": "r²SCAN", "program": "our DFT code", "energy_above_hull_meV_per_atom": 34, "magnetic_order": "none"}, "run_times": {"this_property": ["Our DFT code, r²SCAN single point with Bader charges (8 atoms, 576 k-points): 20 s on 4 vCPUs (AMD EPYC)."]}}